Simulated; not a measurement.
{"formula": "LaTaO4", "space_group": "Pbca", "property": "effective masses", "method": {"name": "r²SCAN without spin–orbit coupling or phonons, as the bare bands' conductivity masses, averaged over each edge's carriers at 300 K", "program": "The DFT code and BoltzTraP2 26.3.1", "known_error": "In our tests against HSE06 with spin–orbit coupling, r²SCAN's mean masses were 8% off for the electrons of 12 semiconductors and 13% off for the holes of nine, which were mostly too light."}, "notes": ["A carrier's mass is the harmonic mean over directions.", "The distance to the next band is the least at one k-point, among the states within 0.1 eV of the edge.", "Values are capped at 50 mₑ. A heavier mass is only rough, and the interpolation's noise can make it far too light.", "The calculated cell is nearly 2 copies of a smaller one. That folds the bands, so the next band can be the same one, brought from another wavevector.", "The remaining notes are on the crystal's structure and ground state.", "A real form can lie above another if it is made at high pressure or temperature. DFT can also misrank two forms, as r²SCAN puts rutile above anatase, and hcp Co above bcc.", "In a wide-gap oxide of Ti, V, Nb, Ta, Mo or W, the gap in r²SCAN is typically 0 to 15% below the measured edge of absorption, by our tests."], "structure": {"cell": {"a": 7.523, "b": 7.962, "c": 11.1}, "sites": [["La", "8c", 0.247, 0.1275, 0.0262], ["Ta", "8c", 0.0003, 0.6156, 0.7503], ["O", "8c", 0.0021, 0.1265, 0.2472], ["O", "8c", 0.07, 0.122, 0.5801], ["O", "8c", 0.0685, 0.6266, 0.5793], ["O", "8c", 0.2499, 0.126, 0.8067]], "relaxed_in": "r²SCAN", "starting_structure": "a calculated one from the Materials Project"}, "values": {"electron_mass_mₑ": 0.6, "electron_masses_by_direction_mₑ": {"along b": 0.33, "along a": 0.51, "along c": "over 50"}, "electron_density_of_states_mass_mₑ": 2.0, "effective_density_of_conduction_states_at_300_K_per_cm3": 7.1e+19, "distance_to_the_next_conduction_band_eV": 0.0, "hole_mass_mₑ": 1.9, "hole_masses_by_direction_mₑ": {"along a": 1.2, "along b": 2.1, "along c": 3.3}, "hole_density_of_states_mass_mₑ": 2.7, "effective_density_of_valence_states_at_300_K_per_cm3": 1.1e+20, "distance_to_the_next_valence_band_eV": 0.0}, "ground_state": {"method": "r²SCAN", "program": "dft", "energy_above_hull_meV_per_atom": 19, "magnetic_order": "none"}, "notes_on_the_results": {"notes": ["Electrons: 0.33 mₑ along b, 0.51 along a and 600 along c, with a harmonic mean of 0.60. Their density-of-states mass, with all bands and valleys, is 1.99 mₑ. Two bands meet at the edge.", "The remaining notes are on the crystal's structure and ground state.", "The crystal's structure is within 0.1 Å of space group Pbcm.", "The crystal lies 19 meV per atom above another structure of this formula, a measured one (COD 1528966) in space group P2_1/c."]}, "run_times": {"this_property": ["r²SCAN single point with band energies, 5 runs (48 atoms, 18 k-points): from 26 s (bands at 24 k-points) to 1.8 min (bands at 320 k-points) on 16 vCPUs, summing to 7.2 min.", "r²SCAN single point with band energies (48 atoms, 18 k-points, bands at 1 k-point): 33 s on 4 vCPUs (AMD EPYC).", "BoltzTraP2, band interpolation and Boltzmann transport (48 atoms, 10 bands, 388 irreducible k-points): 5 s on 4 vCPUs (AMD EPYC).", "Together these used 1.9 vCPU-hours."]}}